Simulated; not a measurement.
{"formula": "HgSe", "space_group": "P6_3mc", "property": "orbital make-up of the electronic states", "method": {"name": "r²SCAN+rVV10, with Löwdin's projections of the states", "program": "our DFT code", "known_error": "In our tests on 61 crystals, our DFT code and VASP agreed within 0.05 eV on a centre and 1 point on a share nine times in ten, but another choice of orbitals often changes a share by 10 to 60% of itself, and typically moves a centre by 0.1 eV, or by 0.3 for an early metal's d and 0.7 for a metal's p."}, "notes": ["Our DFT code projects the states on free atoms' orbitals, made orthogonal by Löwdin's method, and our own script averages over energy, so counts and shares are approximate.", "A shell's centre is the mean energy of the middle 80% of its filled states, over all its element's atoms, and its marks are the means around their 10% and 90% points. Its count includes its share of the bonds, so a formally empty shell has one too.", "Energies are from the Fermi level, and states are counted down to −17 eV. A shell may have gaps between its marks, so its centre is a mean and needn't be a level. Weight in a distant band can pull a mark far out, and the centre too.", "Densities of states are of both spins, and are converged to about 5%, except beside narrow peaks and in dips. Those at the Fermi level are averaged over about 0.1 eV, so beside a steep edge they take in its tail.", "The rest of the states lies in shells that aren't named, such as most elements' outer s, or in no orbital, as between the atoms. Most metals' empty p shells aren't projected on, so their neighbours' counts and shares take in part of that weight.", "These states are calculated without spin–orbit coupling, which would split Hg 5d and Se 4p."], "caution": "The crystal's structure or ground state is in some doubt; see the notes after the results.", "values": {"filled_shells": {"Hg 5d": {"electrons_per_atom": 10.0, "centre_eV": -6.68, "lower_mark_eV": -7.1, "upper_mark_eV": -5.4}, "Se 4p": {"electrons_per_atom": 5.0, "centre_eV": -2.61, "lower_mark_eV": -6.4, "upper_mark_eV": -0.9}}, "states_at_the_fermi_level_per_eV_per_atom": 0.007, "mean_states_per_eV_per_atom_in_ranges_from_the_fermi_level": {"−1.5 to 0 eV": 0.63, "−0.3 to 0 eV": 0.13, "0 to 0.3 eV": 0.002, "0 to 1.5 eV": 0.03}, "shares_at_the_fermi_level_percent": {"Se 4p": 86, "Hg 5d": 13, "the rest": 2}, "states_at_the_fermi_level_per_eV_per_atom_of_its_element": {"Hg 5d": 0.002, "Se 4p": 0.011}}, "structure": {"cell": {"a": 4.343, "c": 7.109}, "sites": [["Hg", "2b", "1/3", "2/3", 0], ["Se", "2b", "1/3", "2/3", 0.3753]], "relaxed_in": "r²SCAN+rVV10", "starting_structure": "a calculated one from the Open Quantum Materials Database"}, "ground_state": {"method": "r²SCAN+rVV10", "program": "our DFT code", "energy_above_hull_meV_per_atom": 29, "magnetic_order": "none"}, "notes_on_the_results": {"notes": ["Within 1.5 eV of the Fermi level the density of states, per eV and atom and averaged over about 0.1 eV, is highest (1.33) at −1.40 eV. It stays above half of that from −2.38 to −0.88 eV, which reaches beyond those 1.5 eV. Within 1.5 eV of the Fermi level it is lowest (0.002) at +0.15 eV.", "The remaining notes are on the crystal's structure and ground state.", "The crystal lies 29 meV per atom above another structure of this formula, one from the Materials Project in space group P3_221.", "The ground state's bands, in r²SCAN+rVV10, touch or overlap only slightly, and that functional can close a real gap."]}, "run_times": {"this_property": ["Our DFT code, r²SCAN+rVV10 single point with density of states (4 atoms, 500 k-points, 3,240-point k-mesh for the density of states): 38 s on 4 vCPUs (AMD EPYC)."]}}